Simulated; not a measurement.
{"formula": "Ba4TiRu3O12", "space_group": "R-3m", "property": "surface energy and band edges", "of": {"face": "(0 1 -1 2)", "termination": "BaO, with BaO2 at 0.78 Å beneath it as cut"}, "method": {"name": "r²SCAN on a slab, with HSE06 for the band edges that are marked so", "program": "dft", "known_error": "Magnets with a gap are untested, and on ten faces of other crystals ionisation energies were on average 0.8 eV too low in r²SCAN and 0.4 eV off in HSE06, and up to 1.7 and 1.1 too low."}, "notes": ["The slab was started in the crystal's magnetic order, and no other was tried at the face.", "The moments are sizes, for each element's outermost atoms, however deep those lie. Each is within a sphere whose radius is about 0.4 of its atom's shortest bond, so a change in that bond at the face changes the value by that alone.", "The cut breaks 27.8 Ba–O (2.82 to 3.01 Å) and 3.5 Ru–O (2.00 Å) bonds per nm², for the two new faces together.", "The slab's atoms weren't shaken in DFT, so any distortion that orders the orbitals at the face may have been missed. In our tests with a U on six faces whose ions have a choice of orbitals, shaking lowered two surface energies, by 12 and 23%.", "The slab is bare and stoichiometric. A learned potential (PET-OMat) chose its cut and starting positions, from which r²SCAN relaxed it, with its middle held. A reconstruction may have been missed.", "The remaining notes are on the crystal's structure and ground state.", "r²SCAN can choose the wrong magnetic order, or give one to a crystal that really has none."], "caution": "Some of these results are doubtful; see the notes after them.", "structure": {"cell": {"a": 5.729, "c": 28.514}, "sites": [["Ba", "6c", 0, 0, 0.1262], ["Ba", "6c", 0, 0, 0.289], ["Ti", "3a", 0, 0, 0], ["Ru", "3b", 0, 0, 0.5], ["Ru", "6c", 0, 0, 0.4109], ["O", "18h", 0.1556, 0.8444, 0.4547], ["O", "18h", 0.1645, 0.8355, 0.0391]], "relaxed_in": "r²SCAN", "starting_structure": "a guess, made by putting other elements into another crystal's structure, and relaxing or resizing it with learned potentials", "slab": {"atoms": 100, "thickness_A": 23.4, "surface_cell": {"a": 5.73, "b": 10.06, "gamma": 90.0}}}, "values": {"surface_energy_J_per_m2": 1.0, "ionisation_energy_eV": 2.87, "electron_affinity_eV": 2.54, "ionisation_energy_hse06_eV": 3.58, "electron_affinity_hse06_eV": 2.24, "gap_at_face_eV": 0.33, "tensile_surface_stress_averaged_over_directions_N_per_m": 0.5, "outer_atoms_move_out_from_slab_middle_A": {"O": -0.13, "Ba": -0.18}, "moment_within_spheres_of_topmost_atoms_μB": {"Ru": 0.75}, "their_moment_within_spheres_in_the_crystal_μB": {"Ru": 1.08}}, "ground_state": {"method": "r²SCAN", "program": "dft", "energy_above_hull_meV_per_atom": 3, "magnetic_order": "antiferromagnetic"}, "notes_on_the_results": {"notes": ["Those differ slightly, which adds to the error of any difference between the runs, and can by itself fail a check.", "Another cut of this face gives 0.92 J/m², as the mean of its two sides.", "The remaining notes are on the crystal's structure and ground state.", "Without a U, the gap in r²SCAN of a compound with moments on an open d shell can be several times too narrow.", "The ground state leaves out spin–orbit coupling, which is strong on Ru, and can change or remove the moments, and with them the order and any gap."]}, "run_times": {"this_property": ["The learned potential PET-OMat, first guess at the structure, which DFT may not use (20 atoms): 19 s on 4 vCPUs (AMD EPYC).", "The learned potential PET-OMat, screening and relaxations of candidate slabs, 4 runs: from 75 s (at most 96 atoms, 1 face) to 18 min (at most 200 atoms, 6 faces) on 16 vCPUs (AMD EPYC), summing to 25 min.", "r²SCAN single point, 23 runs (spin-polarised): from 33 s (40 atoms, 16 k-points, cell with vacuum) to 20 min (100 atoms, 60 k-points, cell with vacuum) on 16 vCPUs, summing to 1.7 h.", "r²SCAN single point, 2 runs (20 atoms, spin-polarised): 55 s (100 k-points) and 96 s (105 k-points) on 4 vCPUs (AMD EPYC).", "r²SCAN single point, 2 runs (60 k-points, spin-polarised, cell with vacuum): 7.1 min (100 atoms) and 12 min (120 atoms) on 32 vCPUs (AMD EPYC).", "r²SCAN relaxation in a fixed cell, 13 runs (spin-polarised, cell with vacuum): from 77 s (40 atoms, 49 k-points, 5 steps) to 18 min (120 atoms, 28 k-points, 6 steps) on 16 vCPUs (AMD EPYC), summing to 89 min.", "r²SCAN single point with band energies, 3 runs (100 atoms, bands at 18 k-points, spin-polarised, cell with vacuum): from 5.9 min (15 k-points) to 25 min (60 k-points) on 16 vCPUs (AMD EPYC), summing to 45 min.", "r²SCAN single point with band energies, 2 runs (20 atoms, bands at 1 k-point, spin-polarised): 17 s (32 k-points) and 24 s (64 k-points) on 4 vCPUs (AMD EPYC).", "HSE06 single point with band energies (20 atoms, 32 k-points, bands at 2 k-points, spin-polarised): 84 s on 16 vCPUs (AMD EPYC).", "HSE06 single point, 4 runs (spin-polarised, cell with vacuum): from 13 min (60 atoms, 6 k-points) to 18 min (60 atoms, 8 k-points) on 16 vCPUs (AMD EPYC), summing to 63 min.", "HSE06 single point (80 atoms, 12 k-points, spin-polarised, cell with vacuum): 20 min on 32 vCPUs (AMD EPYC).", "r²SCAN relaxation in a fixed cell (40 atoms, 16 k-points, spin-polarised, cell with vacuum, 10 steps): 7.2 min on 16 vCPUs (AMD EPYC).", "Together these used 109 vCPU-hours.", "These runs were for 5 cuts of its faces together."]}}